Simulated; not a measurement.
{"formula": "CuPtS4", "space_group": "C2/c", "property": "band gap", "method": {"name": "HSE06, without phonons or spin–orbit coupling", "program": "dft", "known_error": "We have no test on such magnets, and in our tests on 44 magnetic insulators of 3d metals HSE06 missed the measured gap by 0.7 eV on average."}, "notes": ["HSE06's band edges were sought on its k-mesh, at points where the ground state's bands lie at or near their edges, and where its own levels pointed to a narrower gap. So a place that symmetry doesn't fix is usually taken from those bands, and is only rough.", "HSE06 with spin–orbit coupling isn't set up here for magnets.", "Spin–orbit coupling, which is left out, may change this gap.", "Coordinates of k are in the reciprocal axes of the conventional cell."], "caution": "The crystal's structure or ground state is in some doubt; see the notes after the results.", "structure": {"cell": {"a": 12.09, "b": 8.763, "c": 5.447, "beta": 115.51}, "sites": [["Cu", "4e", 0, 0.2206, 0.25], ["Pt", "4c", 0.25, 0.25, 0], ["S", "8f", 0.0695, 0.1413, 0.9482], ["S", "8f", 0.1863, 0.309, 0.5474]], "relaxed_in": "r²SCAN+rVV10", "starting_structure": "a calculated one from the Alexandria database"}, "values": {"band_gap_eV": 0.76, "gap_type": "indirect", "valence_top_at": "near k = (0.63, 0, −0.12)", "conduction_bottom_at": "zone-boundary point k = (0.5, 0.5, −0.5)", "least_direct_gap_eV": 0.96, "least_direct_gap_at": "near k = (0.68, 0, −0.14)", "band_gap_with_spin_orbit_eV": null, "sizes_of_the_largest_moments_within_atomic_spheres_μB": {"Cu": 0.31}}, "ground_state": {"method": "r²SCAN+rVV10", "program": "dft", "energy_above_hull_meV_per_atom": 146, "band_gap_eV": 0.0, "band_gap_with_spin_orbit_eV": 0.0, "magnetic_order": "antiferromagnetic"}, "notes_on_the_results": {"notes": ["The structure was relaxed as a metal's, since r²SCAN+rVV10 leaves it no gap.", "The remaining notes are on the crystal's structure and ground state.", "Only some starts reach its moments, and DFT often gives such a metal moments that the real one lacks, so this one's may not be real.", "The ground state's bands, in r²SCAN+rVV10, touch or overlap only slightly, and that functional can close a real gap."]}, "run_times": {"this_property": ["HSE06 single point with band energies, 2 runs (12 atoms, 75 k-points, spin-polarised): 98 s (bands at 13 k-points) and 1.8 min (bands at 16 k-points) on 16 vCPUs (AMD EPYC).", "PBEsol+U single point (12 atoms, 12 k-points, spin-polarised): 12 s on 4 vCPUs (AMD EPYC).", "HSE06 single point (12 atoms, 75 k-points, spin-polarised): 64 s on 16 vCPUs (AMD EPYC).", "Together these used 73 vCPU-minutes."]}}